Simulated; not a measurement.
{"formula": "CuMgF5", "space_group": "C2/c", "property": "pair of antisites", "of": {"defect": "Cu and Mg on each other's sites", "charge": 0}, "method": {"name": "r²SCAN supercell, relaxed in a fixed cell", "program": "dft", "known_error": "It wasn't checked against measurement; in our tests larger cells changed it by up to 0.52 eV, and may change it by more where the two atoms aren't neighbours or leave their sites."}, "notes": ["Two nearby atoms of unlike elements, from among Cu and Mg, were exchanged in an antiferromagnetic supercell of 84 atoms that repeats every 10.2 Å, and all atoms were relaxed in the fixed cell.", "Only the neutral defect was calculated, though in a crystal with a gap a charged one may cost less.", "The remaining notes are on the crystal's structure and ground state.", "r²SCAN can choose the wrong magnetic order, or give one to a crystal that really has none."], "caution": "The crystal's structure or ground state is in some doubt; see the notes after the results.", "values": {"energy_to_exchange_two_nearby_atoms_eV": 0.75}, "structure": {"cell": {"a": 8.3, "b": 6.04, "c": 7.161, "beta": 115.47}, "sites": [["Cu", "4a", 0, 0, 0], ["Mg", "4e", 0, 0.4666, 0.25], ["F", "4e", 0, 0.1008, 0.25], ["F", "8f", 0.0209, 0.3053, 0.9652], ["F", "8f", 0.2448, 0.0388, 0.6322]], "relaxed_in": "r²SCAN", "starting_structure": "a calculated one from the Materials Project"}, "ground_state": {"method": "r²SCAN", "program": "dft", "energy_above_hull_meV_per_atom": 57, "magnetic_order": "antiferromagnetic"}, "notes_on_the_results": {"notes": ["The cheapest pair is Cu–Mg (3.34 Å), whose exchange takes 0.75 eV.", "The mean distance to the atoms that were nearest to each site goes from 1.87 to 1.99 Å with Mg on Cu's site (6 F, which end at 1.89 to 2.10 Å) and from 1.97 to 1.90 Å with Cu on Mg's site (4 F). The distances that shorten by 0.4 Å or more, to under 3.6 Å, are 1 Cu–F from 2.34 to 1.92 Å, 2 F–F from 3.64 to 3.18 Å, 1 F–F from 3.88 to 3.33 Å and 2 F–F from 4.01 to 3.57 Å.", "The exchanged atoms' moments: Cu +1.1 μB, against +1.2 on its own site. Each is counted in a sphere whose size follows the atom's shortest bond, so part of a change can come from that. The crystal's gap in r²SCAN is 1.63 eV, and the swap leaves 1.0 empty states in it, about 1.1 eV above the valence band. Further empty levels lie down to about 0.2 eV under the conduction band, and its filled levels lie up to about 0.3 eV above the valence band.", "A learned potential (PET-OMat) finds the crystal itself ready to distort, which may be its own error, so DFT started from the undistorted crystal. Other minima weren't looked for, and one may be lower. Also relaxed: another Cu–Mg (3.34 Å), 0.05 eV higher; Cu–Mg (3.69 Å), 0.09 eV higher; another Cu–Mg (3.69 Å), 0.11 eV higher; Cu–Mg (3.75 Å), 0.13 eV higher; another Cu–Mg (3.75 Å), 0.25 eV higher.", "The remaining notes are on the crystal's structure and ground state.", "In its magnetic order, a distortion shifts atoms by up to 0.01 Å, which is averaged out in the structure that is given.", "Without a U, the gap in r²SCAN of a compound with moments on an open d shell can be several times too narrow."]}, "run_times": {"this_property": ["The learned potential PET-OMat, relaxations of a supercell with an antisite pair (84 atoms, 6 defect positions): 66 s on 16 vCPUs (AMD EPYC).", "r²SCAN relaxation in a fixed cell, 10 runs (84 atoms, 8 k-points, spin-polarised): from 57 s (5 steps) to 2.5 min (10 steps) on 16 vCPUs (AMD EPYC), summing to 17 min.", "r²SCAN single point, 14 runs (spin-polarised): from 8 s (28 atoms, 24 k-points) to 2.3 min (84 atoms, 3×3×3 k-mesh) on 16 vCPUs (AMD EPYC), summing to 17 min.", "Together these used 9.3 vCPU-hours.", "Its runs, timed or not, include those on the perfect crystal."]}}